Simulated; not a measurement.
{"property": "adsorption energy", "adsorbate": "PCl3", "adsorbate_name": "phosphorus trichloride", "adsorbate_formula": "Cl3P", "surface": "bare monoclinic HfO₂(-111)", "series": ["Adsorption of the compounds MCl3 on bare monoclinic HfO₂(-111), changing the central atom M", "Adsorption of PCl3 on bare oxides, changing the oxide", "Adsorption of PCl3 on monoclinic HfO₂(-111), changing how the surface is ended"], "definition": "The energy of the slab with one adsorbate, less those of the relaxed clean slab and the free adsorbate, so that a negative one means binding. It has no zero-point, thermal or spin–orbit term.", "method": "Plane-wave PAW DFT, with a dipole correction and Gaussian smearing of 0.01 eV, extrapolated to none. r²SCAN+rVV10 relaxed the slabs at a cutoff of 570 eV with the Γ point. rev-vdW-DF2, RPBE-D3, HSE06-D3 and ωB97M-V are self-consistent single points on those structures, at 510 eV (570 for ωB97M-V). D3 is the dftd3 library's, with zero damping for RPBE and Becke–Johnson damping for HSE06. The free adsorbate is in a box, at Γ. The DFT code's cutoffs are the middle of a smooth edge, and its single points have its search for lower electronic states. The slab's runs have no spin, and that with the adsorbate was tested for a magnetic state.", "slab": "The slab was cut from the bulk crystal, with 3 trilayers, of which the lowest is held. Its back is bare and relaxed. Its cell has 72 O and 36 Hf, and one adsorbate on one side, which is 0.76 per nm².", "search": "The learned potential PET-MAD with D3 and another learned potential proposed poses from 208 starts and 48 further moves. DFT took a few steps in 11 trials, and went on to relax 5. The search was for the whole molecule, and didn't look for its reactions, whose products may lie much lower. Starts were put in contact, so a barrier may lie between the gas and a structure here.", "known_errors": "Against 25 measured energies of small molecules on bare MgO, TiO₂ and ZnO, r²SCAN+rVV10 passed our check. It missed them by 0.12 eV on average (20% of their mean), always binding too strongly, and changes between like cases by 0.08 eV (23%). The other methods' errors in the energies were 9% in rev-vdW-DF2, 17% in RPBE-D3, 24% in HSE06-D3 and 19% in ωB97M-V. None of those adsorbates had Cl or P, so this case counts as unchecked. In 76 adsorptions of molecules on silicon and, less often, its oxide and nitride, mostly weak ones, the mean differences from our values corrected to CCSD(T) were 8% (0.05 eV) for r²SCAN+rVV10, 10% for rev-vdW-DF2, 12% for ωB97M-V, 15% for RPBE-D3 and 17% for HSE06-D3. In 70 random cases, two searches that were at least as thorough as this one differed by over 0.05 eV in five (by up to 1.2 eV, or about 50%), and in a sixth only one of them found a minimum with the molecule whole. So a lower structure is missed in a few per cent or more. In 25 cases, 1.3 to 2 times the area moved the energy by 0.02 eV on average (1%), and 0.19 at most. In 27 cases on nine crystalline faces, a slab half as thick again moved it by 0.01 eV on average (1%) and 0.08 at most, but on rutile TiO₂(110) the thickness moved it by up to 0.3 eV (12%).", "adsorption_energy_eV": {"r²SCAN+rVV10": -1.12, "rev-vdW-DF2": -0.9, "RPBE-D3": -0.64, "HSE06-D3": -1.26, "ωB97M-V": -1.12}, "agreement": "The 5 functionals agree on the sign. They span 0.62 eV, or 55% of r²SCAN+rVV10's value.", "lower_product_from_another_start": {"about": "So in r²SCAN+rVV10 the whole adsorbate is at best metastable. The barrier to this wasn't calculated and may be high, and other products may lie lower.", "binding": "It is split into Cl2P (bonded to the surface's Hf and O) and Cl (bonded to the surface's Hf). Within the adsorbate 1 P–Cl bond opened.", "energy_from_the_same_zero_eV": {"r²SCAN+rVV10": -3.11, "rev-vdW-DF2": -2.65, "RPBE-D3": -2.29, "HSE06-D3": -3.21, "ωB97M-V": -3.28}}, "log10_of_the_desorption_rate_per_s": {"about": "Only an estimate, which takes the binding energy for the barrier. Its prefactor of 1e16 per second is assumed, and could be off by two or three powers of ten. Each 0.1 eV of error in the energy is about another, and r²SCAN+rVV10 mostly binds too strongly, so the true rate is probably higher, and may lie outside the range. A reaction may come first.", "150 °C": {"r²SCAN+rVV10": 3, "range_over_the_functionals": [1, 8]}, "300 °C": {"r²SCAN+rVV10": 6, "range_over_the_functionals": [5, 10]}}, "in_r²SCAN+rVV10": {"geometry": {"about": "A bond here is a distance within 0.4 Å of the sum of two covalent radii, or 0.3 Å with H.", "binding": "2 of its Cl are each bonded to 1 Hf of the surface; its P is bonded to 1 O of the surface.", "bonds_to_the_surface": {"adsorbate Cl (which had bonds to 1 P) to surface Hf (which had bonds to 6 O)": {"ang": [2.65, 2.7], "bond_index_ICOBI": [0.41, 0.4]}, "adsorbate P (which had bonds to 3 Cl) to surface O (which had bonds to 2 Hf)": {"ang": [1.7], "bond_index_ICOBI": [0.71]}}, "height_of_its_lowest_Cl_over_the_outermost_O_ang": 1.23, "its_most_changed_bonds_free_and_adsorbed_ang": {"P–Cl": [[2.056, 2.298], [2.055, 2.285], [2.055, 2.214]]}, "angles_free_and_adsorbed_deg": {"at its bonded P": [[100.6, 100.6, 100.7], [84.6, 85.2, 100.1]]}, "largest_move_in_the_slab_but_for_H_ang": {"O": 0.26}, "shortest_distance_to_its_periodic_images_ang": 8.81}, "parts_of_the_energy_eV": {"straining_the_slab": 1.19, "straining_the_adsorbate": 1.3, "joining_the_two_in_those_shapes": -3.61}, "rVV10's_term_within_the_whole_eV": -0.43, "bader_charges_e": {"net_on_the_adsorbate's_atoms": 0.01, "at_its_closest_bonds_before_and_after": {"adsorbate Cl (which had bonds to 1 P)": [-0.55, -0.52], "surface Hf (which had bonds to 6 O)": [2.69, 2.71], "adsorbate P (which had bonds to 3 Cl)": [1.64, 1.62], "surface O (which had bonds to 2 Hf)": [-1.25, -1.45]}}, "dipole_of_the_free_adsorbate_debye": 0.48, "shift_of_the_vacuum_level_on_adsorption_eV": 1.26, "vibrations": {"about": "Harmonic and unscaled. The slab is fixed but for atoms bonded to the adsorbate (unless 6.5 or more times as heavy as their partner), so some modes are partly the slab's. The zero-point change is with all of it fixed. The adsorbed list has only modes with over 12% of their kinetic energy on the adsorbate, so it may lack the P–O stretching against the surface, in which mostly the slab's lighter atom moves. Modes against the surface are rough, and those under 100 cm⁻¹ aren't listed.", "free_per_cm": [505, 486, 486, 255, 183, 183], "adsorbed_per_cm": [650, 509, 381, 350, 320, 274, 255, 218, 206, 204, 196, 187, 161, 147, 134, 129], "change_of_zero_point_energy_on_adsorption_eV": 0.02}, "other_relaxed_structures": [{"binding": "2 of its Cl are each bonded to 1 Hf of the surface; its P is bonded to 1 O of the surface.", "closest_bonds": ["adsorbate Cl (which had bonds to 1 P) to surface Hf (which had bonds to 6 O), 2.65 Å", "adsorbate Cl (which had bonds to 1 P) to surface Hf (which had bonds to 6 O), 2.73 Å"], "energy_from_the_same_zero_eV": -1.02}, {"binding": "Its P is bonded to 1 Hf of the surface; 1 of its Cl is bonded to 1 Hf of the surface.", "closest_bonds": ["adsorbate P (which had bonds to 3 Cl) to surface Hf (which had bonds to 6 O), 2.92 Å", "adsorbate Cl (which had bonds to 1 P) to surface Hf (which had bonds to 6 O), 2.96 Å"], "energy_from_the_same_zero_eV": -0.95}, {"binding": "2 of its Cl are each bonded to 1 Hf of the surface.", "closest_bonds": ["adsorbate Cl (which had bonds to 1 P) to surface Hf (which had bonds to 6 O), 2.86 Å", "adsorbate Cl (which had bonds to 1 P) to surface Hf (which had bonds to 6 O), 2.92 Å"], "energy_from_the_same_zero_eV": -0.95}], "structure": {"about": "In Å, from the slab's nearest atom, with z along the outward normal.", "cell_ang": [[11.87, 0.0, 0.0], [-4.945, 11.033, 0.0], [0.0, 0.0, 30.0]], "adsorbate": ["P 0.29 0.25 1.66", "Cl -1.81 0.95 1.71", "Cl 1.36 2.21 1.20", "Cl 0.38 0.95 3.84"], "nearest_atoms_of_the_slab": ["O 0.00 0.00 0.00", "Hf -1.77 0.84 -0.94", "Hf 1.52 2.96 -1.38", "O 3.53 2.57 -0.74", "O -2.85 2.71 -0.54", "O -0.48 2.40 -1.22", "O -2.86 -1.11 -0.61", "O 1.94 0.98 -1.98", "O 2.79 -1.01 -0.50", "Hf 1.02 -0.97 -1.60", "O 0.39 4.74 -1.10"]}}, "orbital_levels_from_the_vacuum_eV": {"about": "A thin slab's edges differ from a thick crystal's, and may be those of either face. An empty level within 1.2 eV of the vacuum is left out.", "r²SCAN+rVV10": {"clean_slab_over_the_whole_zone": {"highest_filled": -6.84, "lowest_empty": -2.36}, "free_adsorbate": {"highest_filled": -7.31, "lowest_empty": -2.1}, "clean_slab_on_the_mesh": {"highest_filled": -6.86, "lowest_empty": -2.3}, "with_the_adsorbate_on_the_mesh": {"highest_filled": -6.74, "lowest_empty": -4.01, "shares_of_those_on_the_adsorbate": [0.85, 0.69]}}, "HSE06": {"clean_slab_over_the_whole_zone": {"highest_filled": -7.52, "lowest_empty": -1.91}, "free_adsorbate": {"highest_filled": -7.86, "lowest_empty": -1.83}, "with_the_adsorbate_on_the_mesh": {"highest_filled": -7.27, "lowest_empty": -3.67, "shares_of_those_on_the_adsorbate": [0.85, 0.7]}}}, "runs_below": "They are those on the slab with its adsorbate, and any that ran out of memory. The references' had like inputs, and are left out with their warnings. The first steps were stopped after six on purpose, which the DFT code can call a failure.", "run_times": ["relaxations with a learned potential, and not DFT (112 atoms): 22 s on one shared H100.", "search for poses with the learned potential PET-MAD-S 1.6.0 and D3 (112 atoms): 1,065 s on 16 vCPUs (AMD EPYC).", "r²SCAN+rVV10 first steps from several poses in the DFT code, 4 runs (112 atoms): 269 to 1,800 s each on 8 vCPUs (AMD EPYC, Intel Xeon).", "r²SCAN+rVV10 relaxation, 5 runs (112 atoms): 89 to 330 s each on 8 vCPUs (AMD EPYC, Intel Xeon).", "r²SCAN+rVV10 forces at displaced structures, for vibrations, in the DFT code (112 atoms): 3,256 s on 8 vCPUs (Intel Xeon).", "r²SCAN+rVV10 single point, 5 runs (112 atoms): 218 to 678 s each on 8 vCPUs (AMD EPYC).", "rev-vdW-DF2 and RPBE single points, 2 runs (112 atoms): 44 to 68 s each on 8 vCPUs (AMD EPYC, Intel Xeon).", "HSE06 single point, 2 runs (112 atoms): 964 to 1,472 s each on 8 vCPUs (Intel Xeon).", "run in the DFT code that needed more memory, 2 runs: 1,081 to 1,242 s each on 8 vCPUs (AMD EPYC, Intel Xeon).", "ωB97M-V single point, 2 runs (112 atoms): 1,723 to 5,793 s each on 16 vCPUs (AMD EPYC, Intel Xeon)."]}